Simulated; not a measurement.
{"material": "amorphous Hf₅₃Ta₄₇ oxide", "family": "amorphous high-κ oxides", "design": {"base": "Hf", "second": "Ta", "second_percent": 47, "third": null, "third_percent": 0, "fourth": null, "fourth_percent": 0, "nitrogen": 0}, "nominal_atomic_percent": {"Hf": 16.38, "O": 69.09, "Ta": 14.53}, "method": "The learned potential PET-MAD-S 1.6 cooled 6 melts of about 97 atoms (starting temperature 4400 to 4500 K) at 96 to 99 K/ps, with its pressure corrected to DFT's, to 45% of their starting temperature, and then to 300 K in a few ps. r²SCAN+rVV10 then relaxed each glass's atoms and volume at 0 K. Springs kept the hot anions from pairing. So fast a quench leaves more disorder than a real glass has, and the composition may really crystallise or unmix. VASP then calculated the cells in r²SCAN+rVV10 at one k-point, without spin. A cell counts as relaxed if no force is over 0.15 eV/Å. A learned potential proposes how the ions follow a strain or a field, and directions in which it slides are pinned. That can leave one cell's modulus a fifth too high. The moduli are Voigt's averages, an upper bound. Neighbours are counted within 1.32 times the cation's usual distance to its three nearest anions, and their means are over the cations. The mean bond length averages each kind of bond's median. The formation energy is from the elements' crystals and molecules, whose runs had their own cutoff and k-meshes, with no correction. The electrons' responses are plain r²SCAN's. The spectrum is of independent electrons on a finer mesh, with the empty bands raised by HSE06's shift. Tauc's line is fitted where α is 30,000 to 200,000 per cm, and no gap is given where it ends well below the cells' lowest transitions. The index is at 633 nm, from ε∞ in a finite field, with that spectrum's dispersion.", "check_against_measurements": {"summary": "Against measurements on dense films and bulk glasses of oxides and oxynitrides, this method's mean error, and its root-mean-square error in a change, were: density 1% low and 5% (45 cases); Young's modulus 18% low and 21% (29 cases); index 1% high and 3% (34 cases); dielectric constant κ 3% low and 37% (76 cases); Tauc gap 13% low and 23% (31 cases, and 1 with no value). Over amorphous materials of all sorts, they were 1% high and 2% for 50 bond lengths, and 1% high and 13% for 53 coordination numbers. No formation energy or thermal conductivity was compared.", "properties": {"density": {"bar": "met", "least_change_taken_as_resolved": "12%"}, "Young's modulus": {"bar": "missed, with an error in a change of 21% (23% among films), against a bar of 11% and 64% for predicting no change", "least_change_taken_as_resolved": "26%"}, "refractive index": {"bar": "missed, with an error in a change of 4.1% among films, against a bar of 3.5% and 19% for predicting no change", "least_change_taken_as_resolved": "7%"}, "dielectric constant κ": {"bar": "missed, with an error in a change of 37% (45% among films), against a bar of 15% and 90% for predicting no change", "least_change_taken_as_resolved": "57%"}, "Tauc gap": {"bar": "missed, with an error in a change of 23%, against a bar of 9% and 39% for predicting no change", "least_change_taken_as_resolved": "26%"}, "mean bond length": {"bar": "missed, with an error in a change of 2.7% among films, against a bar of 2% and 22% for predicting no change", "least_change_taken_as_resolved": "4%"}, "mean coordination number": {"bar": "missed, with an error in a change of 13% (15% among films), against a bar of 10% and 69% for predicting no change", "least_change_taken_as_resolved": "17%"}}}, "density_g_per_cm3": {"mean": 8.671, "standard_error": 0.128, "cells": 6}, "youngs_modulus_gpa": {"mean": 123.554, "standard_error": 10.464, "cells": 6}, "refractive_index": {"mean": 2.131, "standard_error": 0.022, "cells": 4}, "static_dielectric_constant": {"mean": 19.447, "standard_error": 0.876, "cells": 4}, "tauc_gap_ev": {"mean": 4.766, "standard_error": 0.084, "cells": 4}, "mean_coordination": {"mean": 6.15, "standard_error": 0.095, "cells": 6}, "mean_bond_length_angstrom": {"mean": 2.054, "standard_error": 0.005, "cells": 6}, "formation_energy_ev_per_atom": {"mean": -3.38, "standard_error": 0.008, "cells": 6}, "reuss_lower_bound_on_youngs_modulus_gpa": 104.431, "neighbours": {"Hf": {"O": {"number": 6.396, "median_distance_angstrom": 2.109}}, "O": {"Hf": {"number": 1.527, "median_distance_angstrom": 2.109}, "Ta": {"number": 1.226, "median_distance_angstrom": 1.985}}, "Ta": {"O": {"number": 5.869, "median_distance_angstrom": 1.985}}}, "spectrum": {"note": "Near and below the gap it includes the defect states that so fast a quench leaves.", "photon_energy_ev": [3.8, 4.3, 4.8, 5.3, 5.8, 6.3, 6.8, 7.3, 7.8], "epsilon_2": [0.0, 0.0, 0.049, 0.51, 1.724, 3.403, 4.506, 5.028, 5.15]}, "notes_on_the_results": {"remarks": ["HSE06's highest filled and lowest empty levels at Γ, which may be a defect's, lie 5.05, 4.70, 4.86, 4.45 eV apart in the cells. It puts the six levels on each side of the gap 1.08 eV further apart, on average, than r²SCAN does.", "Tauc's line is fitted to the cells' mean r²SCAN spectrum of independent electrons, raised by that much, where α is 30,000 to 200,000 cm⁻¹. α first reaches 10,000 cm⁻¹ at 4.95 eV and 100,000 cm⁻¹ at 5.50 eV.", "The cells' own indices are 2.129, 2.126, 2.081, 2.187, and those cells' mean density is 8.783 g/cm³."]}, "run_times": ["melt and quench on the learned potential PET-MAD-S 1.6, 4 runs (97 atoms): 7,103 to 10,073 s each on 4 vCPUs (AMD EPYC).", "r²SCAN+rVV10 relaxation in VASP, 6 runs (97 atoms): 545 to 3,005 s each on 16 vCPUs (AMD EPYC, Intel Xeon).", "r²SCAN response to a field in VASP, 4 runs (97 atoms): 885 to 1,838 s each on 16 vCPUs (AMD EPYC, Intel Xeon).", "r²SCAN+rVV10 force constants in VASP, 4 runs (97 atoms): 678 to 1,033 s each on 16 vCPUs (AMD EPYC).", "r²SCAN+rVV10 elastic constants in VASP, 6 runs (97 atoms): 747 to 1,213 s each on 16 vCPUs (AMD EPYC, Intel Xeon).", "HSE06 levels in VASP, 4 runs (97 atoms): 205 to 305 s each on 16 vCPUs (AMD EPYC, Intel Xeon).", "r²SCAN optical spectrum in VASP, 4 runs (97 atoms): 444 to 608 s each on 16 vCPUs (Intel Xeon).", "melt and quench on the learned potential PET-MAD-S 1.6 (with VASP's single points, to correct its pressure), 2 runs (97 atoms): 3,775 to 5,157 s each on 4 vCPUs (AMD EPYC, Intel Xeon)."]}